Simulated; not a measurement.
{"series": "The slip by 1/3[1 -1 0 0] on (0 0 0 1) in hcp Co, by biaxial strain", "what_changes": "the biaxial strain", "about": "These values are gathered from the members' own records, and the series may have further members that aren't given here. A pair of members is compared in the methods that have both. The methods disagree on it if two put it in opposite orders, each by more than any stated margin, and it's otherwise too close to tell if one is within that margin. Signs are counted likewise. A percentage is null where the mean size is within the margin. Agreement between methods doesn't show that they're right.", "quantities": [{"quantity": "the highest energy on the straight path, in mJ/m²", "methods_and_checks": [{"for": ["−2% of biaxial strain", "+2% of biaxial strain"], "about": "The strain lies in the fault's plane, and the crystal is free along the normal. The energy of slip hasn't been checked against measurements. The effect of strain or of carriers hasn't been checked against measurements."}, {"for": ["none"], "about": "The energy of slip hasn't been checked against measurements."}], "members": [{"member": "−2% of biaxial strain"}, {"member": "none"}, {"member": "+2% of biaxial strain"}]}]}